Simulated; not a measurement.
{"formula": "Sr4ZnIn3", "space_group": "P4/mmm", "property": "surface energy and work function", "of": {"face": "(0 0 1)", "terminations": ["Zn, with Sr at 1.90 Å beneath it as cut", "Sr, with In at 2.09 Å beneath it as cut"]}, "method": {"name": "r²SCAN on a slab", "program": "dft", "known_error": "In our r²SCAN tests, work functions were 0.2 eV too low on average and up to 0.7 (37 faces of 16 crystals), and five elements' mean surface energies within 21% of measurement; compounds' are untested."}, "notes": ["The surface stress is rough: in our test on one face of a metal, it went from 0.8 to 1.9 N/m with the mesh and the thickness.", "The cut breaks 24.9 Sr–Zn (3.41 Å) and 6.2 Sr–Sr (3.80 Å) bonds per nm², for the two new faces together.", "The slab's two sides differ, so its energy and stress are their means, and any pair of numbers is in the order of the terminations.", "The slab is bare and stoichiometric. A learned potential (PET-OMat) chose its cut and starting positions, from which r²SCAN relaxed it, with its middle held. A reconstruction may have been missed, and no other thickness was tried."], "structure": {"cell": {"a": 4.012, "c": 16.161}, "sites": [["Sr", "2g", 0, 0, 0.1174], ["Sr", "2g", 0, 0, 0.3737], ["Zn", "1c", 0.5, 0.5, 0], ["In", "1d", 0.5, 0.5, 0.5], ["In", "2h", 0.5, 0.5, 0.2469]], "relaxed_in": "r²SCAN", "starting_structure": "a calculated one from the Alexandria database", "slab": {"atoms": 8, "thickness_A": 16.2, "surface_cell": {"a": 4.01, "b": 4.01, "gamma": 90.0}}}, "values": {"mean_surface_energy_J_per_m2": 0.74, "work_function_eV": [3.88, 2.64], "mean_tensile_surface_stress_averaged_over_directions_N_per_m": -0.2, "outer_atoms_move_out_from_slab_middle_A": [{"Zn": -0.16}, {"Sr": -0.13}]}, "ground_state": {"method": "r²SCAN", "program": "dft", "energy_above_hull_meV_per_atom": 34, "magnetic_order": "none"}, "notes_on_the_results": {"notes": ["Another cut of this face gives 0.77 J/m²."]}, "run_times": {"this_property": ["The learned potential PET-OMat, first guess at the structure, which DFT may not use (8 atoms): 8 s on 4 vCPUs (AMD EPYC).", "The learned potential PET-OMat, screening and relaxations of candidate slabs, 3 runs (at most 112 atoms): from 31 s (1 face) to 3.5 min (15 faces) on 16 vCPUs, summing to 4.9 min.", "r²SCAN relaxation in a fixed cell, 5 runs (cell with vacuum): from 14 s (16 atoms, 45 k-points, 5 steps) to 67 s (24 atoms, 27 k-points, 5 steps) on 16 vCPUs, summing to 3.6 min.", "r²SCAN relaxation in a fixed cell (8 atoms, 81 k-points, cell with vacuum, 4 steps): 54 s on 4 vCPUs (Intel Xeon).", "r²SCAN single point, 9 runs: from 13 s (16 atoms, 98 k-points, cell with vacuum) to 2.9 min (24 atoms, 56 k-points, cell with vacuum) on 16 vCPUs, summing to 6.8 min.", "r²SCAN single point (8 atoms, 196 k-points, cell with vacuum): 54 s on 4 vCPUs (Intel Xeon).", "Together these used 4.2 vCPU-hours.", "These runs were for 6 cuts of its faces together."]}}